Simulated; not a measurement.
{"formula": "NdCrS3", "space_group": "Pnma", "property": "magnetic ordering temperature, exchange couplings and magnons", "method": {"name": "r²SCAN fit to collinear orders' energies, with a classical Monte Carlo", "program": "Our DFT code and UppASD 6.0.2", "known_error": "On insulators in our tests, it came within a quarter of the measured ordering temperature for 8 of 17, and was mostly too high."}, "notes": ["The couplings are from the energies of collinear orders, with the relaxed crystal held. 12 runs were made, in cells of up to 40 atoms. The k-meshes have 32 to 60 points.", "The magnons are from linear spin-wave theory without anisotropy.", "The Curie–Weiss temperature is much rougher than an ordering temperature, and can have the wrong sign where couplings compete.", "A coupling's neighbours are the number of such pairs that an atom of its first site has, on average.", "The model lacks the coupling between spins two steps apart along a row of neighbours that repeats every 3.78 Å. Where other fits of ours had such a coupling, it made 23 of 149 otherwise stable orders unstable, so a spiral isn't ruled out for the crystal.", "With the same couplings, quantum spins S would have mean-field and Curie–Weiss temperatures (S + 1)/S times as large as these classical ones.", "For Cr, Mn, Fe and Ni, r²SCAN's couplings are about 1.2 to 2.2 times too strong (judging by Alaei et al., arXiv:2504.15764). Classical spins order too low, which partly hides that in the temperature.", "The remaining notes are on the crystal's structure and ground state.", "The measured crystal that matches it was made under high pressure, and may be only metastable at normal pressure.", "Nd is calculated as trivalent, with its 4f electrons held in the core, so their moment and levels are left out. Its PAW file is pslibrary's, regenerated with an added f projector that was set by agreement with VASP.", "r²SCAN can choose the wrong magnetic order, or give one to a crystal that really has none."], "caution": "The crystal's structure or ground state is in some doubt; see the notes after the results.", "values": {"neel_temperature_without_4f_moments_K": 88, "mean_field_temperature_without_4f_moments_K": 207, "curie_weiss_temperature_without_4f_moments_K": -12, "model_keeps_the_order": true, "magnon_bandwidth_meV": 51, "fastest_magnon_speed_km_per_s": 11, "slowest_magnon_speed_km_per_s": 3.5, "mean_spins_with_what_they_induce_μB": {"Cr": 3.0}, "chief_couplings": [{"pair": "Cr–Cr", "distance_Å": 3.34, "neighbours": 2, "spins": "opposed", "J_meV": -14.2}, {"pair": "Cr–Cr", "distance_Å": 3.78, "neighbours": 2, "spins": "parallel", "J_meV": 11.1}, {"pair": "Cr–Cr", "distance_Å": 7.0, "neighbours": 4, "spins": "parallel", "J_meV": 0.8}]}, "structure": {"cell": {"a": 7.729, "b": 3.777, "c": 13.154}, "sites": [["Nd", "4c", 0.0907, 0.25, 0.171], ["Cr", "4c", 0.3452, 0.25, 0.9484], ["S", "4c", 0.1955, 0.25, 0.7899], ["S", "4c", 0.3374, 0.25, 0.5047], ["S", "4c", 0.4831, 0.25, 0.1097]], "relaxed_in": "r²SCAN", "starting_structure": "a measured one from the Crystallography Open Database"}, "ground_state": {"method": "r²SCAN", "program": "our DFT code", "energy_above_hull_meV_per_atom": 0, "magnetic_order_without_4f_moments": "antiferromagnetic"}, "notes_on_the_results": {"notes": ["They are fitted to E = −Σ J e·e over pairs of unit vectors, so a positive J favours parallel spins. There are 5 couplings, out to 7.0 Å, which take in those of longer bonds. Of the couplings, 2 are too small to tell from none, and taken as none. The fit has no separate term for one bond within that reach. The fit misses the energies by 1.6 meV per spin, where those energies span 41 meV per spin. So large a misfit could hide weak couplings that matter, so the results are rough. The 4f spins of Nd are left out, since those electrons are held in the core. So these results are for the other spins alone. In the real crystal the 4f spins couple to those, which can change the order, its temperature and its magnons, most where the other spins' own couplings are weak.", "All of one atom's couplings add up to: Cr +53.6 meV. In such a sum each counts as positive where it favours this order. In the model, parallel spins lie 28 meV per spin above this order, with the structure held.", "In the model this order is stable against every small turn, so no spiral, canting or other order lies lower.", "The remaining notes are on the crystal's structure and ground state.", "Against the structure on which the magnetic orders were first compared, the lowest one's relaxation strains the crystal by up to 1.1% and shifts atoms by up to 0.05 Å.", "Without a U, the gap in r²SCAN of a compound with moments on an open d shell can be several times too narrow."]}, "run_times": {"this_property": ["Our DFT code, r²SCAN single point, 12 runs (spin-polarised): from 9 s (20 atoms, 60 k-points) to 47 s (40 atoms, 36 k-points) on 16 vCPUs, summing to 4.8 min.", "UppASD, classical Heisenberg Monte Carlo temperature scan with the model's ground state and spin waves (4 spins and 16 couplings per cell, supercells of some thousands of spins): 13 s on 16 vCPUs (Intel Xeon).", "Together these used 81 vCPU-minutes."]}}